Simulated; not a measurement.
{"formula": "Ba2ZnSbAs", "space_group": "P2_1/m", "property": "lattice thermal conductivity", "of": {"temperature_K": 600}, "method": {"name": "the phonons' Boltzmann equation with three-phonon, four-phonon and isotope scattering, and wave-like tunnelling between branches, on forces from r²SCAN+rVV10", "program": "The DFT code, phono3py 4.13 and FourPhonon 1.3, with our own scripts for the force constants", "known_error": "In our tests near 300 K, some in PBEsol, crystals that were too anharmonic for this method or had imaginary modes came out at 0.3 to 4 times the measured value."}, "notes": ["Sb and As are ordered here on sites with like surroundings, over which a real sample may mix them at random. The conductivity is the ordered model's. Scattering by disorder is left out, so the disordered alloy's may be several times lower, above all where it mixes unlike masses.", "An element's sites are numbered in the order in which the structure lists them.", "Wavevectors q are in the reciprocal axes of the conventional cell.", "The values leave out spin–orbit coupling.", "The remaining notes are on the crystal's structure and ground state.", "Without spin–orbit coupling, a narrow gap in r²SCAN+rVV10 of a compound of Sb, Te, Hg or Tl can be too wide as well as too narrow."], "caution": "Some of these results are doubtful; see the notes after them.", "structure": {"cell": {"a": 7.793, "b": 4.619, "c": 10, "beta": 106.35}, "sites": [["Ba", "2e", 0.195, 0.25, 0.3997], ["Ba", "2e", 0.2378, 0.25, 0.965], ["Zn", "2e", 0.5135, 0.25, 0.7354], ["Sb", "2e", 0.6757, 0.25, 0.305], ["As", "2e", 0.8265, 0.25, 0.8266]], "relaxed_in": "r²SCAN+rVV10", "starting_structure": "a calculated one from the Alexandria database"}, "values": {"conductivity_W_per_m_K": null}, "ground_state": {"method": "r²SCAN+rVV10", "program": "dft", "energy_above_hull_meV_per_atom": 38, "magnetic_order": "none"}, "notes_on_the_results": {"notes": ["The conductivity isn't settled, since in displacements as large as thermal motion's at 600 K the cubic forces are 30.8% of the harmonic ones, and we trust force constants of the lattice at rest only up to 30%. Its phonons' widths are on average 4.7% of their frequencies. The fitted force constants give no imaginary phonon.", "The solution itself came to 0.69 W/(m K), as a mean over directions. That and the figures below may be far off, and count as no values. In our tests, crystals that were too anharmonic mostly came out at 0.4 to 0.9 times their measured conductivities, but CuI at 4 times. The force constants were fitted to the forces in 142 randomly displaced supercells, with Born charges found by perturbation theory with r²SCAN.", "By direction, the solution came to 0.40 W/(m K) along a, 1.16 along b and 0.50 along c, and its principal values are 0.40, 0.52 and 1.16. The lowest lies 9° from a.", "The heat capacity is 1.19 MJ/(m³ K). In displacements as large as classical thermal motion's, the cubic forces are 31% of the harmonic ones. The strongest bonds set that figure, which says little of a loosely held atom. Over all the modes, most of which carry little heat, the phonons' widths are on average 4.7% of their frequencies. Four-phonon collisions make 17% of the scattering of those that carry the heat.", "Half of the heat is carried by phonons below 32 cm⁻¹, and nine tenths below 85, in a spectrum that reaches 266 and whose widest gap runs from 177 to 247. Half is carried by free paths of over 7.0 nm, in modes that hold 1.5% of the heat capacity. Half is carried by phonons that are faster than 1.5 km/s, and half by those that live longer than 4.3 ps. These medians follow whichever modes still carry the heat, so more scattering can raise them. Those figures are of the mean over directions. In the worst one, half of the heat is carried by modes that hold 0.47% of the heat capacity, and the carriers' velocities have a median component that way of 1.1 km/s, and their lifetimes a median of 5.8 ps. In the best, those are 1.3%, 1.3 km/s and 3.5 ps.", "By frequency, in steps of 20 cm⁻¹ from zero, the shares of the heat are 29, 30, 16, 13, 6 and 2%, with 4% above 120. By branch, counted from the lowest at each wavevector, the first 6 carry 17, 22, 23, 4, 4 and 3%, and the other 24 together 27%.", "These are the 8 modes with the largest shares of the heat on this mesh of 945 wavevectors, each with its number of equivalent wavevectors, its frequency, speed and lifetime, and their joint share: branch 3 at q = (0, 1/15, 0), ×2, 19 cm⁻¹, 3.8 km/s, 39 ps, 4.7%; branch 3 at q = (1/9, 1/15, 0), ×4, 23 cm⁻¹, 3.4 km/s, 18 ps, 3.0%; branch 2 at q = (1/9, 0, 0), ×2, 9 cm⁻¹, 1.7 km/s, 87 ps, 2.0%; branch 1 at q = (0, 1/15, 0), ×2, 8 cm⁻¹, 1.8 km/s, 74 ps, 2.0%; branch 3 at q = (0, 0, 1/7), ×2, 15 cm⁻¹, 3.0 km/s, 26 ps, 2.0%; branch 2 at q = (0, 1/15, 1/7), ×4, 13 cm⁻¹, 1.9 km/s, 34 ps, 1.7%; branch 3 at q = (0, 1/15, 1/7), ×4, 25 cm⁻¹, 3.5 km/s, 7.9 ps, 1.4%; branch 3 at q = (1/9, 1/15, −1/7), ×4, 26 cm⁻¹, 3.4 km/s, 8.2 ps, 1.3%. The modes nearest Γ also stand for the longer waves that the mesh misses, so their shares, and those of the lowest frequencies, depend on the mesh. The four-phonon rates are sampled at random, so the lifetime and share of a mode that is scattered mostly that way can be far off.", "It would be 21% higher without four-phonon scattering, the same with one isotope of each element, and 1% lower by relaxation times, which treat every collision as resisting the flow. Tunnelling between modes gives 18% of it, or 0.13 W/(m K), which is left out of the shares of the heat above. Our own correction for the longest sound waves, which phono3py's mesh samples poorly, gives 9% of the conductivity. In grains of 100 nm, whose walls scatter every phonon, it is 0.59 W/(m K), or 86% as much. That includes 0.13 W/(m K) of tunnelling, which was calculated again with the walls' scattering added to the modes' widths. Of the heat in those grains, tunnelling aside, half is carried below 39 cm⁻¹ and nine tenths below 91, and the lowest three branches carry 55%. With tunnelling, the conductivity within such a grain is 0.34 W/(m K) along a, 0.99 along b and 0.43 along c. Tunnelling isn't calculated again for the mean values without four-phonon scattering and with one isotope of each element, but is held at 0.13 W/(m K).", "By the fitted force constants, the lowest optical mode at Γ is 40 cm⁻¹, moving the atoms mostly along c, with 47% of its kinetic energy on Ba (27% on Ba2 and 21% on Ba1), 29% on Sb and 20% on As; and the lowest mode of the waves that double the cell, at q = (0, 0, 1/2), is 21 cm⁻¹, moving the atoms mostly along a, with 41% of its kinetic energy on Ba (34% on Ba2), 26% on Sb, 18% on As and 16% on Zn. Under 40 cm⁻¹ the fit can be off by tens of cm⁻¹, and can hide a weak instability. A mode can be low because its atoms are heavy, so these shares needn't show which atom is held most loosely.", "At 600 K its phonons are strongly damped. Heat then also shifts their frequencies, which is left out, and can change the value by a third or more.", "A separate calculation of its harmonic spectrum, by frozen waves, found no imaginary mode at its own wavevectors."]}, "run_times": {"this_property": ["Drawing of randomly displaced supercells: 2 s on 4 vCPUs (AMD EPYC).", "r²SCAN+rVV10 single point, 146 runs: from 8 s (30 atoms, 2×2×2 k-mesh) to 25 s (50 atoms, 9 k-points) on 16 vCPUs, summing to 33 min.", "r²SCAN DFPT permittivity and Born charges with their ground state (10 atoms, 120 k-points, further k-points of its own for the field's response): 1.7 min on 16 vCPUs (AMD EPYC).", "phono3py and FourPhonon, phonon Boltzmann transport with three-phonon scattering and randomly sampled four-phonon processes, after a fit of force constants to given forces (10 atoms, 945 three-phonon q-points): 5.9 min on 16 vCPUs (AMD EPYC).", "Together these used 11 vCPU-hours."]}}